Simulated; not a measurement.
{"formula": "SrAlVO5", "space_group": "C2/c", "property": "Bader charges", "method": {"name": "r²SCAN, with Bader's analysis of the density", "program": "our DFT code", "known_error": "In our tests on over 100 crystals, our DFT code's and VASP's mean charges of an element differed by 0.01 e in the median, and by about 0.3 e at most, in perchlorates, where our DFT code's match a calculation with all the electrons."}, "notes": ["Sites are numbered by element in the order of the structure's list, and are given only where an element's atoms differ by 0.05 e or more.", "A Bader charge is not an oxidation state: in a salt it's usually smaller, and in an alloy it also counts how the atoms share the space.", "Our own script averages the atoms' charges, and gives any maximum of the density on a bond between two like atoms of a non-metal or metalloid to those atoms.", "The remaining notes are on the crystal's structure and ground state.", "In our tests on thirteen oxides of pentavalent V, the gap in r²SCAN was from 13% narrower than the measured one to 30% wider, and more often wider."], "structure": {"cell": {"a": 6.778, "b": 9.062, "c": 6.844, "beta": 111.2}, "sites": [["Sr", "4e", 0, 0.325, 0.25], ["Al", "4a", 0, 0, 0], ["V", "4e", 0, 0.6863, 0.25], ["O", "4e", 0, 0.0568, 0.25], ["O", "8f", 0.1007, 0.2011, 0.6068], ["O", "8f", 0.1877, 0.4262, 0.9165]], "relaxed_in": "r²SCAN", "starting_structure": "a calculated one from the Alexandria database"}, "values": {"mean_charges_e": {"Sr": 1.65, "Al": 2.59, "V": 2.25, "O": -1.3}, "charges_of_unlike_sites_e": {"O1": -1.62, "O2": -1.25, "O3": -1.19}, "mean_basin_volumes_Å3": {"Sr": 16.0, "Al": 3.4, "V": 7.3, "O": 14.3}}, "ground_state": {"method": "r²SCAN", "program": "our DFT code", "energy_above_hull_meV_per_atom": 72, "magnetic_order": "none"}, "run_times": {"this_property": ["Our DFT code, r²SCAN single point with Bader charges (16 atoms, 192 k-points): 9 s on 16 vCPUs (AMD EPYC)."]}}